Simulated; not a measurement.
{"title": "Electromigration: the electrons' wind on Hf as it jumps into a vacancy of Hf2Si", "method": "Plane-wave PAW DFT, at 570 eV with a Fermi–Dirac smearing of 0.1 eV and no spin–orbit coupling, in a cell of 96 sites at the cold lattice. r²SCAN relaxed this named jump's ends, from shaken starts, and its path, by a nudged elastic band of five images that also tried three routes to the side, and searched its start and top for lower electronic states. Other routes through the crystal weren't searched here. On a spline through that band, and with no further relaxation, 11 images (half of them by symmetry) gave self-consistent Hamiltonians on 4×4×4 k-points, which the program projected on s, p and d orbitals on 2×2×2. The highest energy is that of a parabola through the top three. The wind is from our own script, and not from that program. It sets each Hamiltonian into the infinite crystal, solves for the scattered waves at the Fermi level (broadened by 0.06 eV) to all orders, fills them as a current would with one relaxation time for all, and sums their work on the atom and its yielding neighbours. Between images it interpolates the Hamiltonians by a cubic, and takes more points of that wherever the force peaks. PBEsol, RPBE and LAK take the same path, scaled to each one's own volume of the crystal, and start from the same spin state. This is a jump in the bulk, whereas atoms in a thin line mostly move along its boundaries and faces. LAK's energies aren't given.", "our tests": "From cells of 64 sites to ones of 108 or 125, r²SCAN's K changed by 1 to 11% for the own atoms of Al, Cu and Mo, by 9 µΩ·cm (over half of a value near zero) for Rh's, and by 40% for Ni in NiAl. From about 100 sites to twice as many, it changed by 7% for that jump and by 4% for one of Al in CuAl2. Twice as many images changed it by 2% or less for Mn in Cu and Nb in Al3Nb, by 3 and 12 µΩ·cm (17% and nearly all, of values near zero) for Ir in IrAl and Rh in RhSi, and by 6 to 48% for Co in Cu, Rh, Ir, W and Co2Si, whose electronic state seems to switch on the way. A band of 11 images changed it by at most 5% in five crooked jumps, and twice the broadening raised Mo's by 11%. On unrelaxed jumps in PBEsol, a rough second route through the program's own linear response gave the force at the top within about 15% in Cu and Al and 35% in Mo. The single relaxation time is untested, and matters most where electrons and holes nearly cancel.", "lab check": "This method missed its lab check. Against 14 firmly measured effective charges times resistivities, nearly all in noble or simple metals, the main method had the wrong sign in 1 (sodium, whose cold cell distorted), and erred by a factor of 1.7 on average, with a wrong sign counted as tenfold. Against 14 less certain ones it had the wrong sign in 4, and the factor was 3.3. In transition metals its sign was wrong in 3 of 4. Most measurements include the direct force, and laboratories differ severalfold. We found none for Ru, Mo, Rh, Ir, W or a compound.", "host": {"formula": "Hf2Si", "structure": "CuAl2 type", "space group": "I4/mcm (140)", "a, b and c in r²SCAN, Å": [6.556, 6.556, 5.174]}, "jump": {"sites": "from the Hf site to another", "length, Å": 3.3, "in units of a, b and c": [-0.31, 0.0, -0.5], "its path, in r²SCAN": "With its copies this jump leads only along chains. By itself it then carries matter only that way, so K along the jump needn't be that of the drift."}, "result": {"about": "K is the current's work over the whole jump, divided by the jump's length, the charge e and the current density. It's negative where the atom is pushed along the electrons' flow, towards the anode, and K over the metal's resistivity is the wind's part of this jump's effective charge Z*. The field's direct force isn't in it. An element's measured Z* combines all the jumps that carry it through the crystal, and a solute's also has the flow of vacancies around it.", "the wind's coefficient K, in µΩ·cm, for a current along the jump": {"r²SCAN": -84, "PBEsol": -55, "RPBE": -85, "LAK": -96}, "K with the Fermi level 0.05 eV lower and higher, in r²SCAN": [-95, -62], "direction": "As calculated, with the current along the jump, the wind pushes it along the electrons' flow in each method, and their range is 51% of their mean. K's real sign may be the opposite, since this method often had the wrong sign against the few, uncertain measurements in transition metals.", "K for other currents, over the jump's length in their direction, in r²SCAN": {"along c": 102, "across c": -378}, "the size of its mean force at 10 MA/cm², in r²SCAN, eV/µm": 0.084, "the highest energy over the start, with no current, eV": {"r²SCAN": 3.25, "PBEsol": 3.05, "RPBE": 3.01}, "rates": {"about": "The common logarithm of (kT/h) exp(−E/kT), per second, for this jump once the vacancy is there, with the highest energy as E. The prefactor is assumed, so it may be a power of ten or two off. In our tests, larger cells changed such barriers by up to 7%, or by up to about 2.5 powers of ten at 105 °C.", "105 °C": {"r²SCAN": -30.4, "PBEsol": -27.8, "RPBE": -27.2}, "400 °C": {"r²SCAN": -11.2, "PBEsol": -9.7, "RPBE": -9.4}}}, "along the path, in r²SCAN": {"the atom's progress along the jump at each image, Å": [-0.06, 0.23, 0.55, 0.91, 1.28, 1.65, 2.02, 2.39, 2.75, 3.08, 3.36], "energy at each image, eV": [0.0, 0.33, 1.17, 2.21, 2.98, 3.25, 2.98, 2.21, 1.17, 0.33, 0.0], "K in each stretch between images, µΩ·cm": [-96, -48, 24, -40, -243, -243, -40, 24, -48, -97], "its nearest atoms in r²SCAN, Å": {"at the start": ["1 Si at 2.76", "1 Si at 2.78", "1 Si at 2.79", "1 Si at 2.80", "1 Hf at 2.94", "1 Hf at 3.05", "1 Hf at 3.16", "1 Hf at 3.25", "1 Hf at 3.27", "1 Hf at 3.30"], "at the top": ["1 Si at 2.55", "2 Hf at 2.80", "2 Hf at 2.97"]}, "the whole defect's resistivity, µΩ·cm per at.%": {"by our script, with Ziman's formula, along the jump": {"at the start": 79.4, "at the middle image": 97.0}, "at the start, as a mean over directions": {"by that formula": 109.0, "by the program's own solver, in r²SCAN": 97.6}}}, "series": ["The electrons' wind on the host atoms in conductors for wiring"], "structures, in r²SCAN": {"crystal": {"primitive vectors, Å": [[0.0, 0.0, -5.1742], [3.278, -3.278, -2.5871], [-3.278, -3.278, 2.5871]], "atoms, Å": ["Hf 1.0281 -4.3061 -2.5871", "Hf -1.0281 -4.3061 0", "Hf -1.0281 -2.2499 -2.5871", "Hf 1.0281 -2.2499 -5.1742", "Si 0 0 -1.2936", "Si 0 0 -3.8807"], "supercell, in primitive vectors": [[0, 2, 2], [-2, 2, -2], [-3, 0, -2]]}, "the jump's two sites, Å": [[1.0281, -4.3061, -2.5871], [-1.0281, -4.3061, -5.1742]], "the atom and its nearest at the start, from its first site": ["Hf 0.018 -0.003 0.057", "Si 2.252 1.032 1.299", "Si -1.025 -2.258 1.294", "Si 2.225 1.025 -1.307", "Si -1.029 -2.214 -1.308", "Hf -2.059 2.074 0.055", "Hf 1.22 -1.221 2.582", "Hf 1.229 -1.23 -2.589", "Hf -2.057 0 2.565", "Hf 0.004 2.06 2.594", "Hf -0.087 1.97 -2.588", "Hf 1.202 3.259 -0.008", "Hf -3.25 -1.194 -0.024", "Hf 3.282 -1.217 -0.002", "Hf 1.221 -3.278 -0.004", "Si 2.251 1.032 3.887", "Si -1.029 -2.252 3.881"], "the atom and its nearest at the top, from its first site": ["Hf -1.027 0.065 -1.293", "Si -1.028 -2.488 -1.294", "Hf -2.151 2.223 0.095", "Hf 0.095 2.224 -2.681", "Hf 1.27 -1.278 -2.619", "Hf -3.326 -1.278 0.031", "Si 2.159 0.998 -1.288", "Si -4.215 0.998 -1.3", "Si -1.024 -2.237 1.247", "Si -1.031 -2.238 -3.834", "Hf 0.015 -0.004 -5.139", "Hf -2.07 -0.003 2.553", "Hf 1.192 3.269 -0.011", "Hf -3.249 3.268 -2.575", "Hf 1.236 -3.32 -0.001", "Hf -3.292 -3.32 -2.586", "Si 2.233 1.043 1.295", "Si -4.288 1.043 -3.882", "Si -1.029 4.342 -1.294", "Si 2.272 1.03 -3.883", "Si -4.327 1.03 1.296"]}, "run_times": ["r²SCAN relaxation of the perfect crystal (6 atoms): 41 s on 8 vCPUs (AMD EPYC).", "r²SCAN relaxations and nudged elastic band in the DFT code, in which at least one calculation stopped for want of memory (95 atoms): 3,808 s on 16 vCPUs (AMD EPYC).", "r²SCAN relaxations and nudged elastic band in the DFT code (95 atoms): 303 s on one H100.", "r²SCAN single points along a jump, with their models in local orbitals, in the DFT code (95 atoms): 3,927 s on 16 vCPUs (AMD EPYC).", "PBEsol stresses of the perfect crystal, for its volume, in the DFT code (6 atoms): 52 s on 8 vCPUs (AMD EPYC).", "PBEsol single points along a jump, with their models in local orbitals, in the DFT code (95 atoms): 8,678 s on 16 vCPUs (Intel Xeon 6975P-C).", "RPBE stresses of the perfect crystal, for its volume, in the DFT code (6 atoms): 54 s on 8 vCPUs (AMD EPYC).", "RPBE single points along a jump, with their models in local orbitals, in the DFT code (95 atoms): 7,980 s on 16 vCPUs (AMD EPYC 9755).", "LAK stresses of the perfect crystal, for its volume, in the DFT code (6 atoms): 79 s on 8 vCPUs (AMD EPYC).", "LAK single points along a jump, with their models in local orbitals, in the DFT code (95 atoms): 13,748 s on 16 vCPUs (Intel Xeon).", "r²SCAN residual resistivity in the DFT code (95 atoms): 2,062 s on 16 vCPUs (Intel Xeon)."]}